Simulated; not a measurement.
{"formula": "LiPb2IO6", "space_group": "C2/m", "property": "orbital make-up of the electronic states", "method": {"name": "r²SCAN, with Löwdin's projections of the states", "program": "our DFT code", "known_error": "In our tests on 61 crystals, our DFT code and VASP agreed within 0.05 eV on a centre and 1 point on a share nine times in ten, but another choice of orbitals often changes a share by 10 to 60% of itself, and typically moves a centre by 0.1 eV, or by 0.3 for an early metal's d and 0.7 for a metal's p."}, "notes": ["Our DFT code projects the states on free atoms' orbitals, made orthogonal by Löwdin's method, and our own script averages over energy, so counts and shares are approximate.", "A shell's centre is the mean energy of the middle 80% of its filled states, over all its element's atoms, and its marks are the means around their 10% and 90% points. Its count includes its share of the bonds, so a formally empty shell has one too.", "What a shell has below the lowest energy that is counted, as in the 2s bands of N, O and F, is left out, so its count can be short.", "Energies are from the valence-band top, and states are counted down to −12 eV, or −17 for Pb 6s. A shell may have gaps between its marks, so its centre is a mean and needn't be a level. Weight in a distant band can pull a mark far out, and the centre too.", "The shares of the highest filled and the lowest empty state are means over any states that are degenerate with them. Those within 0.3 eV can differ, since a flatter band nearby can outweigh that state.", "These states are calculated without spin–orbit coupling, which would split I 5p and Pb 6p.", "The remaining notes are on the crystal's structure and ground state.", "The gap in r²SCAN is typically 20 to 30% too narrow, by our tests."], "caution": "Some of these results are doubtful; see the notes after them.", "values": {"filled_shells": {"Pb 6s": {"electrons_per_atom": 1.9, "centre_eV": -5.32, "lower_mark_eV": -7.0, "upper_mark_eV": -0.5}, "Pb 6p": {"electrons_per_atom": 0.9, "centre_eV": -3.1, "lower_mark_eV": -5.6, "upper_mark_eV": -1.4}, "I 5p": {"electrons_per_atom": 1.4, "centre_eV": -6.08, "lower_mark_eV": -6.7, "upper_mark_eV": -5.7}, "O 2p": {"electrons_per_atom": 5.0, "centre_eV": -2.38, "lower_mark_eV": -6.2, "upper_mark_eV": -0.5}}, "shares_within_0.3_eV_of_the_valence_band_top_percent": {"O 2p": 82, "Pb 6s": 16, "Pb 6p": 1, "the rest": 2}, "shares_within_0.3_eV_of_the_conduction_band_bottom_percent": {"O 2p": 55, "Pb 6s": 2, "Pb 6p": 1, "the rest": 43}, "shares_of_the_highest_filled_state_percent": {"O 2p": 79, "Pb 6s": 19, "the rest": 1}, "shares_of_the_lowest_empty_state_percent": {"O 2p": 54, "Pb 6s": 2, "the rest": 43}}, "structure": {"cell": {"a": 9.783, "b": 5.654, "c": 5.723, "beta": 125.45}, "sites": [["Li", "2a", 0, 0, 0], ["Pb", "4i", 0.2487, 0, 0.7441], ["I", "2d", 0, 0.5, 0.5], ["O", "4i", 0.2666, 0, 0.2205], ["O", "8j", 0.0257, 0.2642, 0.2953]], "relaxed_in": "r²SCAN", "starting_structure": "a calculated one from the Alexandria database"}, "ground_state": {"method": "r²SCAN", "program": "our DFT code", "energy_above_hull_meV_per_atom": 0, "magnetic_order": "none"}, "notes_on_the_results": {"notes": ["The rest of the states lies in shells that aren't named, such as most elements' outer s, or in no orbital, as between the atoms. At the conduction-band bottom it is so large that the named shells are a poor description. Most metals' empty p shells aren't projected on, so their neighbours' counts and shares take in part of that weight.", "The remaining notes are on the crystal's structure and ground state.", "The crystal's relaxation began in space group P2_1/c with 20 atoms in the primitive cell, and ended within 0.03 Å of the higher symmetry of space group C2/m."]}, "run_times": {"this_property": ["Our DFT code, r²SCAN single point with density of states (10 atoms, 6×6×6 k-mesh, 14×14×14 k-mesh for the density of states): 18 s on 16 vCPUs (AMD EPYC)."]}}